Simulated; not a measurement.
{"formula": "CaLaIr2Zn", "space_group": "Imm2", "property": "relaxed structure and formation energy", "method": {"name": "r²SCAN", "program": "our DFT code", "known_error": "On alloys and other crystals with few anions or none in our tests, it missed measured formation enthalpies by 0.05 eV per atom and volumes by 1.5% on average. Its competing phases and elements may have used one too. Put on one zero, their energies agreed within 0.13 meV per atom in nine of ten, but about one magnetic run in fifty ended in another state."}, "notes": ["A learned potential took the relaxation's first steps, and DFT finished it. No distortion of lower symmetry was looked for, except any that an order of spins or orbitals brings, so the crystal may be unstable against one.", "The values with spin–orbit coupling rest on a further run, with no atom moved. All the others leave it out. In our tests on six compounds, our DFT code and VASP differed by 0.01 eV per atom on average in the coupling's effect on the formation energy.", "The hull is built from a list of measured and predicted phases of these elements, in the same method. Most of those were relaxed by a learned potential and then loosely by DFT, which in a few left the potential's cell as it was.", "In our tests the cohesive energies of 22 transition metals missed by 0.4 eV per atom on average, and a compound carries its elements' errors in proportion.", "The states at the Fermi level are averaged over about 0.1 eV.", "Our list of phases has no other structure of this formula, so none was compared."], "values": {"formation_energy_eV_per_atom": -0.629, "energy_above_hull_meV_per_atom": 0, "cohesive_energy_eV_per_atom": 4.98, "band_gap_eV": 0.0, "states_at_fermi_level_per_eV_per_atom": 0.4, "unenhanced_sommerfeld_coefficient_mJ_per_K2_per_mol_of_atoms": 0.94, "density_g_per_cm3": 9.91, "volume_Å3_per_atom": 21.08, "magnetic_order": "none", "formation_energy_with_spin_orbit_eV_per_atom": -0.611, "band_gap_with_spin_orbit_eV": 0.0, "states_at_fermi_level_with_spin_orbit_per_eV_per_atom": 0.45, "dimensions_of_bonding": 3, "is_polar": true, "nearest_neighbours_Å": {"Ir–Zn": 2.62, "La–Ir": 3.01, "Ca–Ir": 3.02}, "neighbours": {"Ca": "6 Ir (2 at 3.02 and 4 at 3.04 Å), 4 Zn (2 at 3.26 and 2 at 3.43 Å) and 5 La (1 at 3.56 and 4 at 3.66 Å)", "La": "6 Ir (2 at 3.01 and 4 at 3.05 Å), 4 Zn (2 at 3.36 and 2 at 3.37 Å) and 5 Ca (1 at 3.56 and 4 at 3.66 Å)", "Ir": "2 Zn at 2.62 Å, 2 Ir at 2.64 and 3.15 Å, 3 La (1 at 3.01 and 2 at 3.05 Å) and 3 Ca (1 at 3.02 and 2 at 3.04 Å)", "Zn": "4 Ir at 2.62 Å, 4 Ca (2 at 3.26 and 2 at 3.43 Å) and 4 La (2 at 3.36 and 2 at 3.37 Å) [distorted icosahedron]"}, "lowest_mixture_of_other_formulas": [{"formula": "Ca4Ir3Zn3", "space_group": "Cm", "share_of_atoms": 0.333, "formation_energy_eV_per_atom": -0.494, "structure_is_from": "our own calculations"}, {"formula": "LaIr", "space_group": "P6_3/mmc", "share_of_atoms": 0.267, "formation_energy_eV_per_atom": -0.8, "structure_is_from": "Alexandria"}, {"formula": "Ca2Ir3Zn", "space_group": "Pmna", "share_of_atoms": 0.2, "formation_energy_eV_per_atom": -0.571, "structure_is_from": "our own calculations"}, {"formula": "LaIrZn", "space_group": "Pnma", "share_of_atoms": 0.2, "formation_energy_eV_per_atom": -0.681, "structure_is_by_analogy": true}], "energy_above_that_mixture_meV_per_atom": 0}, "structure": {"cell": {"a": 4.188, "b": 5.788, "c": 8.695}, "sites": [["Ca", "2a", 0, 0, 0], ["La", "2a", 0, 0, 0.409], ["Ir", "4d", 0, 0.2722, 0.7037], ["Zn", "2b", 0, 0.5, 0.2128]], "relaxed_in": "r²SCAN", "before_relaxation": {"source": "a guess, made by putting other elements into another crystal's structure, and relaxing or resizing it with learned potentials", "space_group": "Imm2", "cell": {"a": 4.169, "b": 5.759, "c": 8.723}, "sites": [["Ca", "2a", 0, 0, 0], ["La", "2a", 0, 0, 0.4043], ["Ir", "4d", 0, 0.2683, 0.7022], ["Zn", "2b", 0, 0.5, 0.2069]]}}, "notes_on_the_results": {"notes": ["The formation energy is relative to fcc Ca, double hcp La, fcc Ir and hcp Zn.", "The relaxed crystal is itself among the listed phases, one built by analogy with a form of CaLaIr₂Al.", "No lower state came from starting with parallel spins."]}, "run_times": {"relaxation_and_ground_state": ["The learned potential PET-MAD, first guess at the structure, which DFT may not use (5 atoms): 12 s on 4 vCPUs (AMD EPYC).", "Our DFT code, r²SCAN single point, 5 runs (5 atoms): from 9 s (288 k-points, light settings) to 22 s (864 k-points) on 4 vCPUs (AMD EPYC), summing to 81 s.", "Our DFT code, r²SCAN relaxation (5 atoms, 432 k-points, 5 steps): 31 s on 4 vCPUs (AMD EPYC).", "Our DFT code, r²SCAN single point with band energies (5 atoms, 576 k-points, bands at 322 k-points): 41 s on 4 vCPUs (AMD EPYC).", "Our DFT code, r²SCAN single point with density of states (5 atoms, 256 k-points, 2,048-point k-mesh for the density of states): 20 s on 4 vCPUs (AMD EPYC).", "Our DFT code, r²SCAN+SOC single point with density of states (5 atoms, 256 k-points, 2,048-point k-mesh for the density of states): 37 s on 16 vCPUs (AMD EPYC).", "Together these used 22 vCPU-minutes."]}}